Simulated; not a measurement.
{"property": "adsorption energy", "adsorbate": "SiH4", "adsorbate_name": "silane", "adsorbate_formula": "H4Si", "surface": "bare monoclinic ZrO₂(-111)", "series": ["Adsorption of the hydrides of Si, P, S and Cl on bare monoclinic ZrO₂(-111), changing the element", "Adsorption of the chlorosilanes on bare monoclinic ZrO₂(-111), changing the number of Cl", "Adsorption of the methylsilanes on bare monoclinic ZrO₂(-111), changing the number of methyl groups", "Adsorption of the dimethylaminosilanes on bare monoclinic ZrO₂(-111), changing the number of amino groups", "Adsorption of SiHx on bare monoclinic ZrO₂(-111), changing the number of H", "Adsorption of the compounds SiX4 on bare monoclinic ZrO₂(-111), changing the ligands", "Adsorption of the compounds MH4 on bare monoclinic ZrO₂(-111), changing the central atom M", "Adsorption of SiH4 on bare oxides, changing the oxide", "Adsorption of SiH4 on monoclinic ZrO₂(-111), changing how the surface is ended"], "definition": "The energy of the slab with one adsorbate, less those of the relaxed clean slab and the free adsorbate, so that a negative one means binding. It has no zero-point, thermal or spin–orbit term.", "method": "Plane-wave PAW DFT, with a dipole correction and Gaussian smearing of 0.01 eV, extrapolated to none. r²SCAN+rVV10 relaxed the slabs at a cutoff of 570 eV with the Γ point. rev-vdW-DF2, RPBE-D3, HSE06-D3 and ωB97M-V are self-consistent single points on those structures, at 510 eV (570 for ωB97M-V). D3 is the dftd3 library's, with zero damping for RPBE and Becke–Johnson damping for HSE06. The free adsorbate is in a box, at Γ. The DFT code's cutoffs are the middle of a smooth edge, and its single points have its search for lower electronic states. The slab's runs have no spin, and that with the adsorbate was tested for a magnetic state.", "slab": "The slab was cut from the bulk crystal, with 3 trilayers, of which the lowest is held. Its back is bare and relaxed. Its cell has 72 O and 36 Zr, and one adsorbate on one side, which is 0.75 per nm².", "search": "The learned potential PET-MAD with D3 proposed poses from 80 starts and 48 further moves, and a second search proposed other sites for a product. DFT took a few steps in 10 trials, and went on to relax 4. The search was for the whole molecule, and didn't look for its reactions, whose products may lie much lower. Starts were put in contact, so a barrier may lie between the gas and a structure here.", "known_errors": "Against 25 measured energies of small molecules on bare MgO, TiO₂ and ZnO, r²SCAN+rVV10 passed our check. It missed them by 0.12 eV on average (20% of their mean), always binding too strongly, and changes between like cases by 0.08 eV (23%). The other methods' errors in the energies were 9% in rev-vdW-DF2, 17% in RPBE-D3, 24% in HSE06-D3 and 19% in ωB97M-V. None of those adsorbates had Si, so this case counts as unchecked. In 76 adsorptions of molecules on silicon and, less often, its oxide and nitride, mostly weak ones, the mean differences from our values corrected to CCSD(T) were 8% (0.05 eV) for r²SCAN+rVV10, 10% for rev-vdW-DF2, 12% for ωB97M-V, 15% for RPBE-D3 and 17% for HSE06-D3. In 70 random cases, two searches that were at least as thorough as this one differed by over 0.05 eV in five (by up to 1.2 eV, or about 50%), and in a sixth only one of them found a minimum with the molecule whole. So a lower structure is missed in a few per cent or more. In 25 cases, 1.3 to 2 times the area moved the energy by 0.02 eV on average (1%), and 0.19 at most. In 27 cases on nine crystalline faces, a slab half as thick again moved it by 0.01 eV on average (1%) and 0.08 at most, but on rutile TiO₂(110) the thickness moved it by up to 0.3 eV (12%).", "adsorption_energy_eV": {"r²SCAN+rVV10": -0.7, "rev-vdW-DF2": -0.44, "RPBE-D3": -0.3, "HSE06-D3": -0.88, "ωB97M-V": -0.71}, "agreement": "The 5 functionals agree on the sign. They span 0.58 eV, or 83% of r²SCAN+rVV10's value.", "lower_product_from_another_start": {"about": "So in r²SCAN+rVV10 the whole adsorbate is at best metastable. The barrier to this wasn't calculated and may be high, and other products may lie lower.", "binding": "It is split into SiH3 (bonded to the surface's O) and H (bonded to the surface's Zr). Within the adsorbate 1 Si–H bond opened.", "energy_from_the_same_zero_eV": {"r²SCAN+rVV10": -0.81, "rev-vdW-DF2": -0.59, "RPBE-D3": -0.46, "HSE06-D3": -1.0, "ωB97M-V": -0.95}}, "log10_of_the_desorption_rate_per_s": {"about": "Only an estimate, which takes the binding energy for the barrier. Its prefactor of 1e15 per second is assumed, and could be off by two or three powers of ten. Each 0.1 eV of error in the energy is about another, and r²SCAN+rVV10 mostly binds too strongly, so the true rate is probably higher, and may lie outside the range. A reaction may come first.", "150 °C": {"r²SCAN+rVV10": 7, "range_over_the_functionals": [5, 11]}, "300 °C": {"r²SCAN+rVV10": 9, "range_over_the_functionals": [7, 12]}}, "in_r²SCAN+rVV10": {"geometry": {"about": "A bond here is a distance within 0.4 Å of the sum of two covalent radii, or 0.3 Å with H.", "binding": "Its Si is bonded to 1 O of the surface; 2 of its H are each bonded to 1 Zr of the surface.", "bonds_to_the_surface": {"adsorbate Si (which had bonds to 4 H) to surface O (which had bonds to 2 Zr)": {"ang": [1.73], "bond_index_ICOBI": [0.57]}, "adsorbate H (which had bonds to 1 Si) to surface Zr (which had bonds to 6 O)": {"ang": [2.06, 2.15], "bond_index_ICOBI": [0.3, 0.21]}}, "height_of_its_lowest_Si_over_the_outermost_O_ang": 1.13, "its_most_changed_bonds_free_and_adsorbed_ang": {"Si–H": [[1.481, 1.644], [1.481, 1.589], [1.481, 1.52], [1.481, 1.482]]}, "largest_move_in_the_slab_but_for_H_ang": {"O": 0.27}, "shortest_distance_to_its_periodic_images_ang": 9.02}, "parts_of_the_energy_eV": {"straining_the_slab": 0.91, "straining_the_adsorbate": 1.6, "joining_the_two_in_those_shapes": -3.21}, "rVV10's_term_within_the_whole_eV": -0.25, "bader_charges_e": {"net_on_the_adsorbate's_atoms": 0.17, "at_its_closest_bonds_before_and_after": {"adsorbate Si (which had bonds to 4 H)": [2.77, 2.93], "surface O (which had bonds to 2 Zr)": [-1.21, -1.48], "adsorbate H (which had bonds to 1 Si)": [-0.69, -0.67], "surface Zr (which had bonds to 6 O)": [2.65, 2.63]}}, "dipole_of_the_free_adsorbate_debye": 0.0, "shift_of_the_vacuum_level_on_adsorption_eV": 0.33, "vibrations": {"about": "Harmonic and unscaled. The slab is fixed but for atoms bonded to the adsorbate (unless 6.5 or more times as heavy as their partner), so some modes are partly the slab's. The zero-point change is with all of it fixed. The adsorbed list has only modes with over 12% of their kinetic energy on the adsorbate, so it may lack the Si–O stretching against the surface, in which mostly the slab's lighter atom moves. Modes against the surface are rough, and those under 100 cm⁻¹ aren't listed.", "free_per_cm": [2243, 2243, 2242, 2233, 977, 977, 908, 907, 907], "adsorbed_per_cm": [2214, 1987, 1746, 1514, 1349, 1091, 1055, 995, 931, 715, 710, 582, 541, 378, 329, 247, 182, 133], "change_of_zero_point_energy_on_adsorption_eV": 0.11}, "other_relaxed_structures": [{"binding": "Its H is near enough to the surface's Zr for a long or partial bond.", "closest_bonds": ["adsorbate H (which had bonds to 1 Si) to surface Zr (which had bonds to 6 O), 2.44 Å"], "energy_from_the_same_zero_eV": -0.47}, {"binding": "3 of its H are each bonded to 1 Zr of the surface; its Si is bonded to 2 O of the surface.", "closest_bonds": ["adsorbate H (which had bonds to 1 Si) to surface Zr (which had bonds to 7 O), 2.06 Å", "adsorbate Si (which had bonds to 4 H) to surface O (which had bonds to 2 Zr), 1.79 Å"], "energy_from_the_same_zero_eV": -0.46}], "structure": {"about": "In Å, from the slab's nearest atom, with z along the outward normal.", "cell_ang": [[11.97, 0.0, 0.0], [-4.981, 11.115, 0.0], [0.0, 0.0, 26.0]], "adsorbate": ["Si 0.01 1.31 1.13", "H 1.38 1.84 0.52", "H -0.34 2.75 1.49", "H 0.39 0.68 2.41", "H -1.62 1.07 1.07"], "nearest_atoms_of_the_slab": ["O 0.00 0.00 0.00", "Zr -1.88 0.71 -0.93", "Zr 1.48 2.88 -1.36", "O 3.47 2.50 -0.64", "O -0.54 2.31 -1.17", "O -2.93 2.62 -0.51", "O 1.92 0.89 -1.98", "O -2.97 -1.19 -0.54", "O 0.34 4.67 -1.05", "Zr -1.70 4.14 -1.18", "Zr 3.97 0.45 -1.17", "O 2.77 -1.12 -0.48", "Zr 0.94 -1.06 -1.52", "O -3.63 0.78 -2.17", "O -0.85 -0.24 -2.45"]}}, "orbital_levels_from_the_vacuum_eV": {"about": "A thin slab's edges differ from a thick crystal's, and may be those of either face. An empty level within 1.2 eV of the vacuum is left out.", "r²SCAN+rVV10": {"clean_slab_over_the_whole_zone": {"highest_filled": -6.85, "lowest_empty": -2.74}, "free_adsorbate": {"highest_filled": -8.83}, "with_the_adsorbate_on_the_mesh": {"highest_filled": -6.63, "lowest_empty": -3.04, "shares_of_those_on_the_adsorbate": [0.74, 0.01]}}, "HSE06": {"clean_slab_over_the_whole_zone": {"highest_filled": -7.54, "lowest_empty": -2.34}, "free_adsorbate": {"highest_filled": -9.45}, "with_the_adsorbate_on_the_mesh": {"highest_filled": -7.13, "lowest_empty": -2.64, "shares_of_those_on_the_adsorbate": [0.76, 0.01]}}}, "runs_below": "They are those on the slab with its adsorbate, and any that ran out of memory. The references' had like inputs, and are left out with their warnings. The first steps were stopped after six on purpose, which the DFT code can call a failure.", "run_times": ["search for poses with the learned potential PET-MAD-S 1.6.0 and D3 (113 atoms): 1,249 s on 16 vCPUs (Intel Xeon).", "r²SCAN+rVV10 first steps from several poses in the DFT code, 3 runs (113 atoms): 207 to 363 s each on 8 vCPUs (AMD EPYC).", "r²SCAN+rVV10 relaxation, 3 runs (113 atoms): 44 to 178 s each on 8 vCPUs (AMD EPYC).", "relaxations with a learned potential, and not DFT (113 atoms): 15 s on one shared H100.", "r²SCAN+rVV10 forces at displaced structures, for vibrations, in the DFT code (113 atoms): 1,144 s on 8 vCPUs (AMD EPYC).", "r²SCAN+rVV10 single point, 4 runs (113 atoms): 165 to 241 s each on 8 vCPUs (AMD EPYC).", "rev-vdW-DF2 and RPBE single points, 2 runs (113 atoms): 42 to 46 s each on 8 vCPUs (AMD EPYC).", "HSE06 single point, 2 runs (113 atoms): 16 to 22 s each on one H200.", "ωB97M-V single point, 2 runs (113 atoms): 25 to 26 s each on one H200."]}